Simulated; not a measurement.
{"formula": "LaMg5", "space_group": "Cmmm", "property": "plasma frequency and Fermi velocity", "method": {"name": "r²SCAN", "program": "The DFT code and BoltzTraP2 26.3.1", "known_error": "In our tests on 28 metals, its plasma frequencies missed the measured ones by 13% in the median and were mostly too high, most of all in the magnets Fe and FeSn, at 1.7 and 2.6 times the measured."}, "notes": ["BoltzTraP2 interpolated the bands from 1530 irreducible k-points. The sums over the Fermi surface are at 300 K, without spin–orbit coupling. The plasma frequency is Drude's, unscreened. All electrons are taken to have one mean free path λ, which isn't calculated. Correlations that make electrons heavier are left out."], "values": {"plasma_frequency_eV": 3.94, "rms_fermi_velocity_1e5_m_per_s": 5.02, "resistivity_times_mean_free_path_1e-16_ohm_m2": 16.9, "lowest_plasma_frequency_eV": 3.52, "highest_plasma_frequency_eV": 4.33, "resistivity_times_mean_free_path_along_best_axis_1e-16_ohm_m2": 13.5, "resistivity_times_mean_free_path_along_worst_axis_1e-16_ohm_m2": 22.7}, "structure": {"cell": {"a": 5.102, "b": 12.003, "c": 5.065}, "sites": [["La", "2a", 0, 0, 0], ["Mg", "2c", 0.5, 0, 0.5], ["Mg", "4i", 0, 0.3196, 0], ["Mg", "4j", 0, 0.1771, 0.5]], "relaxed_in": "r²SCAN", "starting_structure": "a calculated one from the Alexandria database"}, "ground_state": {"method": "r²SCAN", "program": "dft", "energy_above_hull_meV_per_atom": 81, "magnetic_order": "none"}, "notes_on_the_results": {"notes": ["The plasma frequency is 4.33 eV along b, 3.94 along a and 3.52 along c, with a root mean square of 3.94. On their own k-mesh, these sums have 0.61 states per eV and atom at the Fermi level.", "The resistivity times λ is 13.5 × 10⁻¹⁶ Ω m² along b, 17.0 along a and 22.7 along c, with a harmonic mean of 16.9.", "The remaining notes are on the crystal's structure and ground state.", "Another structure of this formula, one built by analogy in space group P6/mmm, lies 45 meV per atom below the crystal."]}, "run_times": {"this_property": ["r²SCAN single point with band energies (6 atoms, 288 k-points, bands at 92 k-points): 15 s on 4 vCPUs (Intel Xeon).", "r²SCAN single point with band energies, 6 runs (6 atoms, 288 k-points): from 8 s (bands at 240 k-points) to 19 s (bands at 1,530 k-points) on 16 vCPUs (Intel Xeon), summing to 87 s.", "BoltzTraP2, band interpolation and Boltzmann transport, 4 runs (6 atoms, 5 bands): from 4 s (565 irreducible k-points) to 13 s (1,530 irreducible k-points) on 4 vCPUs (AMD EPYC), summing to 28 s.", "Together these used 26 vCPU-minutes."]}}